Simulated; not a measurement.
{"formula": "La4Au2N", "space_group": "I4/mmm", "property": "orbital make-up of the electronic states", "method": {"name": "r²SCAN, with Löwdin's projections of the states", "program": "our DFT code", "known_error": "In our tests on 61 crystals, our DFT code and VASP agreed within 0.05 eV on a centre and 1 point on a share nine times in ten, but another choice of orbitals often changes a share by 10 to 60% of itself, and typically moves a centre by 0.1 eV, or by 0.3 for an early metal's d and 0.7 for a metal's p."}, "notes": ["Our DFT code projects the states on free atoms' orbitals, made orthogonal by Löwdin's method, and our own script averages over energy, so counts and shares are approximate.", "A shell's centre is the mean energy of the middle 80% of its filled states, over all its element's atoms, and its marks are the means around their 10% and 90% points. Its count includes its share of the bonds, so a formally empty shell has one too.", "What a shell has below the lowest energy that is counted, as in the 2s bands of N, O and F, is left out, so its count can be short.", "Energies are from the Fermi level, and states are counted down to −12 eV. A shell may have gaps between its marks, so its centre is a mean and needn't be a level. Weight in a distant band can pull a mark far out, and the centre too.", "Densities of states are of both spins, and are converged to about 5%, except beside narrow peaks and in dips. Those at the Fermi level are averaged over about 0.1 eV, so beside a steep edge they take in its tail.", "The rest of the states lies in shells that aren't named, such as most elements' outer s, or in no orbital, as between the atoms. Most metals' empty p shells aren't projected on, so their neighbours' counts and shares take in part of that weight.", "The d shell of La is wide enough to take in part of the neighbours' states, so its weight in the filled states and at the Fermi level can be too high.", "The f shell of La is empty in the free atom, so its count is mixed in from other states, and its weight in the filled states and at the Fermi level depends much on the projection.", "These states are calculated without spin–orbit coupling, which would split Au 5d."], "values": {"filled_shells": {"La 5d": {"electrons_per_atom": 2.0, "centre_eV": -1.82, "lower_mark_eV": -4.8, "upper_mark_eV": -0.2}, "La 4f": {"electrons_per_atom": 0.2, "centre_eV": -2.13, "lower_mark_eV": -4.7, "upper_mark_eV": -0.2}, "Au 5d": {"electrons_per_atom": 9.5, "centre_eV": -4.78, "lower_mark_eV": -5.1, "upper_mark_eV": -4.5}, "N 2p": {"electrons_per_atom": 3.9, "centre_eV": -2.93, "lower_mark_eV": -3.9, "upper_mark_eV": -1.9}}, "states_at_the_fermi_level_per_eV_per_atom": 0.79, "mean_states_per_eV_per_atom_in_ranges_from_the_fermi_level": {"−1.5 to 0 eV": 0.66, "−0.3 to 0 eV": 0.91, "0 to 0.3 eV": 0.82, "0 to 1.5 eV": 0.86}, "shares_at_the_fermi_level_percent": {"La 5d": 73, "La 4f": 5, "Au 5d": 3, "N 2p": 1, "the rest": 17}, "states_at_the_fermi_level_per_eV_per_atom_of_its_element": {"La 5d": 1.01, "La 4f": 0.075, "Au 5d": 0.086, "N 2p": 0.044}}, "structure": {"cell": {"a": 5.077, "c": 14.956}, "sites": [["La", "4c", 0, 0.5, 0], ["La", "4e", 0, 0, 0.1769], ["Au", "4e", 0, 0, 0.3721], ["N", "2a", 0, 0, 0]], "relaxed_in": "r²SCAN", "starting_structure": "a calculated one from the Alexandria database"}, "ground_state": {"method": "r²SCAN", "program": "our DFT code", "energy_above_hull_meV_per_atom": 56, "magnetic_order": "none"}, "notes_on_the_results": {"notes": ["Within 1.5 eV of the Fermi level the density of states, per eV and atom and averaged over about 0.1 eV, is highest (1.91) at the upper end of that range. Within 1.5 eV of the Fermi level it is lowest (0.12) at the lower end of that range."]}, "run_times": {"this_property": ["Our DFT code, r²SCAN single point with density of states (7 atoms, 8×8×8 k-mesh, 14×14×14 k-mesh for the density of states): 17 s on 16 vCPUs (AMD EPYC)."]}}